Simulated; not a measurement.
{"formula": "Ag8InGa4", "space_group": "C2/m", "property": "Bader charges", "method": {"name": "r²SCAN, with Bader's analysis of the density", "program": "our DFT code", "known_error": "In our tests on over 100 crystals, our DFT code's and VASP's mean charges of an element differed by 0.01 e in the median, and by about 0.3 e at most, in perchlorates, where our DFT code's match a calculation with all the electrons."}, "notes": ["Sites are numbered by element in the order of the structure's list, and are given only where an element's atoms differ by 0.05 e or more.", "A Bader charge is not an oxidation state: in a salt it's usually smaller, and in an alloy it also counts how the atoms share the space.", "Our own script averages the atoms' charges, and gives any maximum of the density on a bond between two like atoms of a non-metal or metalloid to those atoms.", "Electrons between the atoms, as in an electride, count as an atom's unless the density has a maximum there."], "structure": {"cell": {"a": 9.293, "b": 4.064, "c": 12.051, "beta": 94.51}, "sites": [["Ag", "4i", 0.0734, 0, 0.765], ["Ag", "4i", 0.2363, 0, 0.3167], ["Ag", "4i", 0.3032, 0, 0.0834], ["Ag", "4i", 0.4555, 0, 0.6109], ["In", "2a", 0, 0, 0], ["Ga", "4i", 0.1489, 0, 0.5391], ["Ga", "4i", 0.3788, 0, 0.8333]], "relaxed_in": "r²SCAN", "starting_structure": "a calculated one from the Alexandria database"}, "values": {"mean_charges_e": {"Ag": -0.12, "In": 0.32, "Ga": 0.17}, "charges_of_unlike_sites_e": {"Ag1": -0.1, "Ag2": -0.11, "Ag3": -0.16, "Ag4": -0.13}, "mean_basin_volumes_Å3": {"Ag": 17.9, "In": 19.2, "Ga": 16.2}}, "ground_state": {"method": "r²SCAN", "program": "our DFT code", "energy_above_hull_meV_per_atom": 58, "magnetic_order": "none"}, "run_times": {"this_property": ["Our DFT code, r²SCAN single point with Bader charges (13 atoms, 384 k-points): 24 s on 16 vCPUs (Intel Xeon)."]}}